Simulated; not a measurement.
{"formula": "AgPbPuSe3", "space_group": "P2_1/m", "property": "orbital make-up of the electronic states", "method": {"name": "r²SCAN+rVV10, with Löwdin's projections of the states", "program": "our DFT code", "known_error": "In our tests on 61 crystals, our DFT code and VASP agreed within 0.05 eV on a centre and 1 point on a share nine times in ten, but another choice of orbitals often changes a share by 10 to 60% of itself, and typically moves a centre by 0.1 eV, or by 0.3 for an early metal's d and 0.7 for a metal's p."}, "notes": ["Our DFT code projects the states on free atoms' orbitals, made orthogonal by Löwdin's method, and our own script averages over energy, so counts and shares are approximate.", "A shell's centre is the mean energy of the middle 80% of its filled states, over all its element's atoms, and its marks are the means around their 10% and 90% points. Its count includes its share of the bonds, so a formally empty shell has one too.", "Energies are from the valence-band top, and states are counted down to −12 eV, or −17 for Pb 6s, Pb 6p, Pu 6d and Se 4p. A shell may have gaps between its marks, so its centre is a mean and needn't be a level. Weight in a distant band can pull a mark far out, and the centre too.", "In reality the 5f states of Pu are much changed by spin–orbit coupling and by correlation, which are left out, so their figures are only a rough guide.", "The shares of the highest filled and the lowest empty state are means over any states that are degenerate with them. Those within 0.3 eV can differ, since a flatter band nearby can outweigh that state.", "The rest of the states lies in shells that aren't named, such as most elements' outer s, or in no orbital, as between the atoms. Most metals' empty p shells aren't projected on, so their neighbours' counts and shares take in part of that weight.", "The d shell of Pu is wide enough to take in part of the neighbours' states, so its weight in the filled states can be too high.", "These states are calculated without spin–orbit coupling, which would split Pb 6p and Se 4p, and could mix or swap the make-up of the band edges.", "The remaining notes are on the crystal's structure and ground state.", "A partly filled 5f shell has several states in r²SCAN, and a calculation can end in one that is up to 0.1 eV per atom above the lowest, with another gap and another ranking of the magnetic orders.", "r²SCAN puts the filled 5f levels of plutonium too high and the empty ones too low, so the real gap may be much wider than r²SCAN's.", "The ground state's two gaps alone don't show whether spin–orbit coupling has inverted the bands.", "r²SCAN+rVV10 can choose the wrong magnetic order, or give one to a crystal that really has none."], "caution": "The crystal's structure or ground state is in some doubt; see the notes after the results.", "values": {"filled_shells": {"Ag 4d": {"electrons_per_atom": 9.8, "centre_eV": -4.45, "lower_mark_eV": -5.3, "upper_mark_eV": -2.6}, "Pb 6s": {"electrons_per_atom": 1.9, "centre_eV": -8.04, "lower_mark_eV": -9.3, "upper_mark_eV": -2.6}, "Pb 6p": {"electrons_per_atom": 1.5, "centre_eV": null, "lower_mark_eV": null, "upper_mark_eV": -1.9}, "Pu 6d": {"electrons_per_atom": 2.1, "centre_eV": null, "lower_mark_eV": null, "upper_mark_eV": -1.7}, "Pu 5f": {"electrons_per_atom": 5.3, "centre_eV": -0.87, "lower_mark_eV": -2.0, "upper_mark_eV": -0.3}, "Se 4p": {"electrons_per_atom": 4.5, "centre_eV": -2.8, "lower_mark_eV": -4.9, "upper_mark_eV": -1.2}}, "shares_within_0.3_eV_of_the_valence_band_top_percent": {"Pu 5f": 73, "Se 4p": 20, "Ag 4d": 2, "Pb 6p": 2, "Pu 6d": 2, "Pb 6s": 1, "the rest": 1}, "shares_within_0.3_eV_of_the_conduction_band_bottom_percent": {"Pu 5f": 89, "Se 4p": 4, "Pb 6p": 3, "Pu 6d": 2, "the rest": 2}, "shares_of_the_highest_filled_state_percent": {"Se 4p": 49, "Pu 5f": 46, "Ag 4d": 3, "Pb 6p": 1, "the rest": 1}, "shares_of_the_lowest_empty_state_percent": {"Pu 5f": 96, "Pb 6p": 3, "Se 4p": 1}, "other_spins_edge_below_the_valence_band_top_eV": 0.58, "other_spins_edge_above_the_conduction_band_bottom_eV": 0.68, "top_and_bottom_have_opposite_spins": false}, "structure": {"cell": {"a": 8.45, "b": 4.217, "c": 9.166, "beta": 103.16}, "sites": [["Ag", "2e", 0.0888, 0.25, 0.0779], ["Pb", "2e", 0.1914, 0.25, 0.7333], ["Pu", "2e", 0.6742, 0.25, 0.6706], ["Se", "2e", 0.0999, 0.25, 0.3715], ["Se", "2e", 0.5697, 0.25, 0.3424], ["Se", "2e", 0.7452, 0.25, 0.9946]], "relaxed_in": "r²SCAN+rVV10", "starting_structure": "a calculated one from the Alexandria database"}, "ground_state": {"method": "r²SCAN+rVV10", "program": "our DFT code", "energy_above_hull_meV_per_atom": 45, "magnetic_order": "ferromagnetic", "kind_of_order_is_decided_in_this_method": false}, "notes_on_the_results": {"notes": ["Part of Pb 6p lies far down, among the s bands, which pull its lower mark down to −11.3 eV, and can pull its centre too, which comes out at −4.25 eV, so neither is given as a value.", "Part of Pu 6d lies far down, among the s bands, which pull its lower mark down to −13.1 eV, and can pull its centre too, which comes out at −4.74 eV, so neither is given as a value.", "The remaining notes are on the crystal's structure and ground state.", "The ground state's moments on plutonium are the spins alone, without the orbital moments that spin–orbit coupling brings. The real moments on plutonium, and their order, may be quite different, or they may vanish.", "The magnetic order is undecided, since the lowest states are too close to rank with confidence.", "The gap depends on the order: in r²SCAN+rVV10 and on the same k-points, another state, with opposed spins and no net moment, has a gap that is 0.37 eV wider."]}, "run_times": {"this_property": ["Our DFT code, r²SCAN+rVV10 single point with density of states (12 atoms, 112 k-points, 637-point k-mesh for the density of states, spin-polarised): 3.1 min on 16 vCPUs (Intel Xeon)."]}}